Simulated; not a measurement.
{"formula": "ErFe6Sn6", "space_group": "Cmcm", "property": "plasma frequency and Fermi velocity", "method": {"name": "r²SCAN", "program": "Our DFT code and BoltzTraP2 26.3.1", "known_error": "In our tests on 28 metals, its plasma frequencies missed the measured ones by 13% in the median and were mostly too high, most of all in the magnets Fe and FeSn, at 1.7 and 2.6 times the measured."}, "notes": ["These are the figures of the magnetic order that is given, and can change much with that order.", "The remaining notes are on the crystal's structure and ground state.", "Er is calculated as trivalent, with its 4f electrons held in the core, so their moment and levels are left out. Its PAW file is pslibrary's, regenerated with an added f projector that was set by agreement with VASP.", "r²SCAN puts the magnetic metals Cr, Fe and Co too low in energy beside many of their compounds, so one that has been made can seem unstable, most of all where that element is among its competing phases. r²SCAN puts grey tin, the reference for Sn, about 0.1 eV per atom too far below white tin, the metal (against the real difference in Mehl et al., arXiv:2010.07168). So a metal's formation energy can be about 0.1 eV too high for each Sn atom, as our fit to measured intermetallics also finds, with a wide scatter. That changes its energy above the hull only where elemental Sn is a competing phase.", "r²SCAN can give a metal moments that are too large, or that the real one lacks, and can choose the wrong order."], "caution": "Some of these results are doubtful; see the notes after them.", "values": {"plasma_frequency_eV": null, "rms_fermi_velocity_1e5_m_per_s": null, "resistivity_times_mean_free_path_1e-16_ohm_m2": null}, "structure": {"cell": {"a": 8.945, "b": 37.392, "c": 5.409}, "sites": [["Er", "4c", 0, 0.063, 0.25], ["Er", "4c", 0, 0.8103, 0.25], ["Fe", "8d", 0.25, 0.25, 0], ["Fe", "8e", 0.2467, 0, 0], ["Fe", "8g", 0.2472, 0.1876, 0.25], ["Fe", "8g", 0.2463, 0.9373, 0.25], ["Fe", "16h", 0.2467, 0.125, 0.001], ["Sn", "4c", 0, 0.1468, 0.25], ["Sn", "4c", 0, 0.2304, 0.25], ["Sn", "4c", 0, 0.3961, 0.25], ["Sn", "4c", 0, 0.4792, 0.25], ["Sn", "4c", 0, 0.6447, 0.25], ["Sn", "4c", 0, 0.7272, 0.25], ["Sn", "4c", 0, 0.895, 0.25], ["Sn", "4c", 0, 0.9791, 0.25], ["Sn", "8g", 0.1644, 0.3129, 0.25], ["Sn", "8g", 0.1647, 0.5623, 0.25]], "relaxed_in": "r²SCAN", "starting_structure": "a measured one from the Crystallography Open Database"}, "ground_state": {"method": "r²SCAN", "program": "our DFT code", "energy_above_hull_meV_per_atom": 62, "magnetic_order_without_4f_moments": "antiferromagnetic"}, "notes_on_the_results": {"notes": ["The sums over the Fermi surface are at 300 K, without spin–orbit coupling. The plasma frequency is Drude's, unscreened. All electrons are taken to have one mean free path λ, which isn't calculated. Correlations that make electrons heavier are left out. The figures below failed a check, so they are only a guide, and aren't given as values.", "The plasma frequency is 2.02 eV along a, 1.77 along c and 1.47 along b, with a root mean square of 1.77. The root-mean-square velocity is 2.29 × 10⁵ m/s. On their own k-mesh, these sums have 0.40 states per eV and atom at the Fermi level.", "The resistivity times λ is 31.7 × 10⁻¹⁶ Ω m² along a, 38.1 along c and 53.1 along b, with a harmonic mean of 39.2.", "These figures aren't quite converged: between the two densest k-meshes that were used, the lowest, the middle and the highest plasma frequency differ by 0.08, 0.02 and 0.06 eV, and their root mean square by 3%.", "These figures fail our check of the slopes at some points, where the interpolated ones are about 11% too shallow."]}, "run_times": {"this_property": ["Our DFT code, r²SCAN single point with band energies, 28 runs (104 atoms, 48 k-points, spin-polarised): from 8.0 min (bands at 16 k-points) to 42 min (bands at 80 k-points) on 16 vCPUs, summing to 12 h.", "BoltzTraP2, band interpolation and Boltzmann transport, 5 runs (104 atoms): from 3 s (72 bands, 16 irreducible k-points) to 14 s (72 bands, 450 irreducible k-points) on 4 vCPUs (AMD EPYC), summing to 33 s.", "Together these used 193 vCPU-hours."]}}